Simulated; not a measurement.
{"formula": "C12H12Br3N2Sb", "space_group": "P-1", "property": "Bader charges", "method": {"name": "r²SCAN+rVV10, with Bader's analysis of the density", "program": "our DFT code", "known_error": "In our tests on over 100 crystals, our DFT code's and VASP's mean charges of an element differed by 0.01 e in the median, and by about 0.3 e at most, in perchlorates, where our DFT code's match a calculation with all the electrons."}, "notes": ["Sites are numbered by element in the order of the structure's list, and are given only where an element's atoms differ by 0.05 e or more.", "A Bader charge is not an oxidation state: in a salt it's usually smaller, and in an alloy it also counts how the atoms share the space.", "Our own script averages the atoms' charges, and gives any maximum of the density on a bond between two like atoms of a non-metal or metalloid to those atoms.", "The values leave out spin–orbit coupling.", "The remaining notes are on the crystal's structure and ground state.", "The gap in r²SCAN+rVV10 is typically 20 to 30% too narrow, by our tests."], "structure": {"cell": {"a": 8.821, "b": 9.443, "c": 10.372, "alpha": 68.94, "beta": 70.04, "gamma": 79.62}, "sites": [["N", "2i", 0.1111, 0.1257, 0.2132], ["N", "2i", 0.2481, 0.243, 0.7341], ["H", "2i", 0.0328, 0.6894, 0.8691], ["H", "2i", 0.1014, 0.4294, 0.6594], ["H", "2i", 0.149, 0.5018, 0.1026], ["H", "2i", 0.2652, 0.9538, 0.2973], ["H", "2i", 0.2889, 0.6183, 0.6212], ["H", "2i", 0.2915, 0.491, 0.3693], ["H", "2i", 0.4062, 0.0694, 0.8105], ["H", "2i", 0.4134, 0.5498, 0.1039], ["H", "2i", 0.392, 0.7562, 0.2226], ["H", "2i", 0.4351, 0.3349, 0.3998], ["H", "2i", 0.4603, 0.1287, 0.2729], ["H", "2i", 0.4412, 0.6055, 0.8678], ["C", "2i", 0.0785, 0.2759, 0.1601], ["C", "2i", 0.18, 0.3809, 0.1444], ["C", "2i", 0.2148, 0.3932, 0.6847], ["C", "2i", 0.2463, 0.0758, 0.2515], ["C", "2i", 0.3213, 0.33, 0.1845], ["C", "2i", 0.3203, 0.4976, 0.663], ["C", "2i", 0.3536, 0.1737, 0.2382], ["C", "2i", 0.3865, 0.1919, 0.7673], ["C", "2i", 0.4149, 0.4475, 0.3253], ["C", "2i", 0.4342, 0.436, 0.1758], ["C", "2i", 0.4669, 0.4459, 0.693], ["C", "2i", 0.4977, 0.2891, 0.7485], ["Sb", "2i", 0.0655, 0.051, 0.7736], ["Br", "2i", 0.0252, 0.7514, 0.4424], ["Br", "2i", 0.203, 0.8176, 0.021], ["Br", "2i", 0.2965, 0.9269, 0.6016]], "relaxed_in": "r²SCAN+rVV10", "starting_structure": "a measured one from the Crystallography Open Database"}, "values": {"mean_charges_e": {"N": -1.37, "H": 0.07, "C": 0.17, "Sb": 1.54, "Br": -0.57}, "charges_of_unlike_sites_e": {"H1": 0.08, "H2": 0.1, "H3": 0.09, "H4": 0.09, "H5": 0.09, "H6": 0.04, "H7": 0.09, "H8": 0.04, "H9": 0.09, "H10": 0.04, "H11": 0.1, "H12": 0.04, "C1": 0.51, "C2": -0.02, "C3": 0.52, "C4": 0.52, "C5": 0.0, "C6": -0.03, "C7": -0.01, "C8": 0.51, "C9": 0.02, "C10": 0.02, "C11": -0.01, "C12": -0.02, "Br1": -0.53, "Br2": -0.64, "Br3": -0.54}, "mean_basin_volumes_Å3": {"N": 14.6, "H": 6.3, "C": 10.5, "Sb": 20.4, "Br": 39.5}}, "ground_state": {"method": "r²SCAN+rVV10", "program": "our DFT code", "energy_above_hull_meV_per_atom": 186, "magnetic_order": "none"}, "notes_on_the_results": {"notes": ["The basins leave out 2% of the cell, where the density is under 0.001 electrons per bohr³."]}, "run_times": {"this_property": ["Our DFT code, r²SCAN+rVV10 single point with Bader charges (60 atoms, 60 k-points): 55 s on 16 vCPUs (AMD EPYC)."]}}